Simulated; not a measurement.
{"material": "amorphous SiO₂/largely crystalline HfO₂ with an oxide layer of 75% La and 25% Tc", "family": "dipole layers between amorphous silica and largely crystalline hafnia", "design": {"dopant": "La", "codopant": "Tc", "share": 25}, "added_cations_1e14_per_cm2": {"La": 5.44, "Tc": 1.81}, "method": "Learned potentials made this structure. NEP89 quenched the two films, and PET-MAD relaxed them, and then, with every mass set to 25 u, melted the middle of the stack at 5000 K, held it at 3200 K for 4.5 ps, cooled it to 1400 K in 9 ps and then to 100 K, and relaxed it. r²SCAN at 500 eV (PAW, Γ point, dipole correction) then relaxed it for up to 12 steps, towards 0.12 eV/Å. Atoms tagged 0 stayed where the potentials put them, and those tagged 2 moved as one body. The undoped stacks' and crystalline oxides' values were calculated beforehand in the DFT code, with the same PAW files. A threshold shift is the vacuum step of a blank, which is the same stack with a layer of HfO₂, less this stack's. In trials with Tc alone, no chain of bonds joined the silica to the hafnia in 8 of 11 cells. The shift of such a cell is that of two separate faces with the oxide between them, and not of a bonded gate stack.", "check_against_measurements": "This method missed its check: for six elements, differences between mean shifts were 0.32 V off, where 0.25 was allowed and predicting no change gives 0.44. That supports a large change's direction, and not its size. The other quantities are unchecked. No measured shift was compared for Tc.", "limits": "There is no silicon channel, gate metal or fixed charge, and the layer was put at the interface by hand. The potentials have no explicit long-range electrostatics. PET-MAD's energies favour large dipoles more than r²SCAN's do, so it probably exaggerates differences between layers. The slab's free faces can set its gap. The melt's height is fixed by an assumed volume for each oxide, which the added thickness mostly repeats.", "note": "This is one small glass. Its step scatters from glass to glass by 0.6 to 1.2 V, depending on the layer, so only the mean of many is a prediction. A state's shares are as the DFT code divides it among the atoms, and another division would give other shares.", "zero_of_the_shifts": "The blank only adds HfO₂ to HfO₂, which should shift nothing, yet its vacuum step lies 0.26 ± 0.05 V from that of the stack with no layer, for an unknown cause. So the zero of these shifts is unsure by about that much, and those from the blank were mostly more negative than the measured ones.", "threshold_shift_of_all_cells_V": {"mean": -0.511, "standard_error": 0.071, "cells": 113, "mean_from_the_stack_with_no_layer": -0.247}, "r2SCAN": {"vacuum_step_hafnia_less_silica_eV": 0.241, "slab_gap_eV": 1.187, "highest_filled_state_shares": {"O": 0.87, "Si": 0.0, "Hf": 0.01, "La": 0.1, "Tc": 0.02}, "lowest_empty_state_shares": {"O": 0.48, "Si": 0.0, "Hf": 0.0, "La": 0.02, "Tc": 0.5}, "threshold_shift_V": -1.659, "largest_force_left_eV_per_angstrom": 0.096, "dopants": {"La": {"effective_coordination_number": 4.07, "oxygen_bond_angstrom": 2.334, "share_of_its_oxygens_on_Si": 0.45, "share_of_its_oxygens_on_Hf": 0.3}, "Tc": {"effective_coordination_number": 4.14, "oxygen_bond_angstrom": 1.742, "share_of_its_oxygens_on_Si": 0.22, "share_of_its_oxygens_on_Hf": 0.22}}, "Si_O_Si_bridges": 43, "oxygens_on_one_Si": 10, "O_O_bonds": 0}, "structure_from_the_learned_potentials": {"cell_angstrom": [10.5, 10.5, 30.0], "elements": "O O O O O O Si O O O O O Si Si O O Si O O Si O O Si Si O O O Si O Si Si O O O O O Si O O O Si O O Si Si Si O Si Si Si Si Si O O Si Si O O O O O Si O O Si O O O O O O O Hf O Hf Hf O Hf Hf Hf O Hf O O O O O O O Hf Hf O Hf Hf O O O O Hf O O O Hf O O O O Hf O O O O O Hf O O O Hf Hf Hf O Hf O O O Hf Hf O O O O O O O O O O Hf Hf O O O Hf O La O O O O La O O La O O O O La Tc O La Tc O O O O La O", "tags": "110111010000111101000011111101010110011010100010111110011111100110000001211121212222122121212111212211212112111221112111122221221122122221211122111111111111111111111111", "positions_angstrom": [[7.78, 4.639, 13.555], [4.013, 0.682, 10.707], [5.738, 10.232, 6.12], [3.944, 7.043, 16.219], [3.658, 6.703, 12.971], [5.722, 10.044, 12.256], [6.43, 6.566, 7.348], [8.927, 6.226, 11.808], [1.25, 0.537, 7.233], [0.655, 1.933, 5.113], [3.642, 8.702, 6.558], [6.142, 5.999, 8.87], [6.292, 4.392, 14.183], [5.072, 6.717, 9.852], [10.053, 1.366, 8.899], [4.206, 1.427, 13.147], [0.728, 7.141, 7.749], [2.2, 1.795, 9.328], [9.621, 7.134, 5.203], [8.644, 1.46, 8.088], [10.139, 5.967, 7.507], [3.02, 0.403, 5.44], [3.969, 5.253, 12.288], [9.28, 10.19, 11.593], [8.034, 9.14, 11.439], [8.751, 1.176, 11.286], [1.079, 6.436, 13.253], [4.59, 5.593, 16.211], [0.461, 9.756, 5.008], [6.495, 8.678, 11.908], [0.999, 1.764, 8.27], [4.396, 5.566, 10.76], [2.16, 6.698, 7.097], [0.909, 7.425, 9.342], [8.157, 3.743, 11.131], [4.944, 6.432, 6.634], [1.363, 0.512, 5.617], [7.673, 2.288, 9.09], [8.659, 6.16, 17.616], [7.773, 0.113, 7.862], [3.199, 0.49, 9.343], [8.379, 9.39, 5.691], [6.23, 1.976, 11.326], [7.14, 9.61, 6.748], [4.124, 10.233, 6.498], [3.674, 7.267, 7.269], [2.53, 4.446, 12.312], [10.28, 2.947, 6.098], [2.284, 7.544, 13.076], [1.164, 4.794, 13.138], [1.223, 8.72, 10.234], [7.696, 2.279, 10.709], [10.313, 4.16, 12.548], [0.056, 8.493, 7.154], [9.87, 8.713, 5.701], [5.102, 0.982, 11.9], [10.436, 9.653, 10.558], [1.924, 8.331, 11.656], [5.14, 4.419, 13.004], [5.916, 5.584, 15.214], [9.969, 10.039, 13.055], [9.252, 5.818, 6.15], [8.962, 2.128, 6.636], [5.734, 7.911, 10.706], [8.779, 4.712, 12.246], [9.746, 4.379, 5.507], [3.961, 7.389, 8.864], [6.796, 8.162, 7.412], [7.65, 5.815, 6.556], [4.055, 0.388, 7.991], [0.745, 3.134, 7.413], [2.295, 9.667, 9.496], [5.18, 6.655, 23.462], [9.36, 2.29, 15.457], [5.166, 0.351, 19.278], [8.695, 5.676, 19.82], [5.179, 2.771, 24.936], [6.871, 8.416, 20.867], [3.429, 4.067, 24.566], [1.586, 0.332, 19.406], [1.68, 2.772, 24.938], [6.931, 9.318, 24.563], [10.43, 0.288, 23.177], [6.93, 2.818, 22.981], [9.707, 6.121, 15.141], [5.182, 8.024, 24.933], [5.179, 10.464, 24.988], [1.715, 9.415, 20.918], [3.428, 2.817, 22.981], [1.543, 5.791, 19.658], [3.43, 9.318, 24.563], [6.82, 1.803, 19.198], [6.927, 4.068, 24.565], [10.456, 3.034, 20.826], [7.138, 4.437, 19.27], [1.931, 4.141, 20.721], [3.43, 0.29, 23.174], [10.282, 9.715, 19.3], [8.678, 6.654, 23.463], [10.433, 8.068, 22.977], [8.612, 9.466, 21.13], [8.637, 1.68, 21.207], [10.43, 9.315, 24.564], [1.658, 1.658, 21.342], [3.431, 5.54, 23.176], [5.09, 5.094, 17.659], [8.994, 8.535, 15.972], [1.679, 6.654, 23.461], [1.964, 2.574, 16.953], [1.532, 10.429, 17.45], [3.445, 6.667, 19.44], [8.68, 8.023, 24.934], [8.679, 10.464, 24.992], [6.926, 3.027, 20.8], [2.11, 5.258, 17.655], [3.376, 1.595, 19.315], [10.431, 2.815, 22.983], [8.619, 0.4, 19.51], [10.371, 8.418, 20.884], [3.452, 2.776, 20.91], [3.494, 9.454, 19.053], [5.181, 1.404, 23.463], [3.431, 8.067, 22.979], [1.679, 5.213, 24.988], [5.179, 5.214, 24.99], [5.372, 5.723, 19.515], [1.68, 1.404, 23.465], [8.681, 2.773, 24.938], [1.31, 4.13, 14.607], [6.912, 9.736, 19.235], [8.676, 5.213, 24.992], [6.928, 5.54, 23.176], [1.653, 6.915, 21.345], [6.933, 8.068, 22.978], [1.679, 8.022, 24.932], [6.932, 0.292, 23.175], [1.681, 10.463, 24.991], [3.465, 8.256, 20.802], [10.429, 4.068, 24.567], [2.299, 8.737, 14.127], [5.192, 6.937, 21.327], [8.698, 6.947, 21.381], [8.682, 1.405, 23.466], [10.427, 5.54, 23.178], [3.243, 9.107, 16.681], [5.007, 4.128, 20.68], [6.732, 7.811, 13.21], [5.105, 9.479, 20.96], [2.154, 0.87, 14.895], [2.031, 0.303, 12.922], [10.367, 4.526, 19.385], [3.57, 4.378, 15.696], [10.269, 0.425, 15.964], [8.642, 0.812, 17.514], [6.966, 6.978, 19.444], [10.405, 4.257, 16.79], [5.22, 1.641, 21.287], [7.946, 2.903, 16.95], [1.565, 4.129, 16.439], [10.495, 1.737, 19.329], [8.927, 7.693, 13.463], [9.71, 7.06, 16.589], [6.261, 3.016, 15.04], [0.834, 7.438, 16.92], [4.851, 0.434, 17.178], [8.688, 4.17, 21.213], [4.176, 1.985, 15.576], [10.399, 7.014, 19.426]]}, "structure_after_r2SCAN": {"cell_angstrom": [10.5, 10.5, 30.0], "elements": "O O O O O O Si O O O O O Si Si O O Si O O Si O O Si Si O O O Si O Si Si O O O O O Si O O O Si O O Si Si Si O Si Si Si Si Si O O Si Si O O O O O Si O O Si O O O O O O O Hf O Hf Hf O Hf Hf Hf O Hf O O O O O O O Hf Hf O Hf Hf O O O O Hf O O O Hf O O O O Hf O O O O O Hf O O O Hf Hf Hf O Hf O O O Hf Hf O O O O O O O O O O Hf Hf O O O Hf O La O O O O La O O La O O O O La Tc O La Tc O O O O La O", "tags": "110111010000111101000011111101010110011010100010111110011111100110000001211121212222122121212111212211212112111221112111122221221122122221211122111111111111111111111111", "positions_angstrom": [[7.797, 4.594, 13.612], [4.07, 0.732, 10.681], [5.738, 10.232, 6.12], [4.064, 7.205, 16.339], [3.692, 6.706, 12.976], [5.816, 10.071, 12.168], [6.43, 6.566, 7.348], [9.023, 6.191, 11.955], [1.25, 0.537, 7.233], [0.655, 1.933, 5.113], [3.642, 8.702, 6.558], [6.142, 5.999, 8.87], [6.318, 4.425, 14.259], [5.064, 6.699, 9.864], [10.056, 1.359, 8.891], [4.232, 1.367, 13.179], [0.728, 7.141, 7.749], [2.206, 1.795, 9.314], [9.621, 7.134, 5.203], [8.644, 1.46, 8.088], [10.139, 5.967, 7.507], [3.02, 0.403, 5.44], [3.99, 5.242, 12.32], [9.293, 10.129, 11.556], [8.085, 9.04, 11.392], [8.718, 1.097, 11.256], [1.105, 6.416, 13.299], [4.747, 5.783, 16.343], [0.461, 9.756, 5.008], [6.541, 8.664, 11.898], [0.999, 1.764, 8.27], [4.411, 5.538, 10.778], [2.16, 6.698, 7.097], [0.939, 7.429, 9.334], [8.299, 3.697, 11.202], [4.944, 6.432, 6.634], [1.363, 0.512, 5.617], [7.693, 2.301, 9.109], [8.744, 6.276, 17.761], [7.773, 0.113, 7.862], [3.218, 0.501, 9.36], [8.379, 9.39, 5.691], [6.249, 2.044, 11.372], [7.14, 9.61, 6.748], [4.124, 10.233, 6.498], [3.674, 7.267, 7.269], [2.561, 4.43, 12.383], [10.28, 2.947, 6.098], [2.299, 7.511, 13.096], [1.231, 4.77, 13.297], [1.263, 8.71, 10.25], [7.725, 2.282, 10.738], [10.372, 4.096, 12.741], [0.056, 8.493, 7.154], [9.87, 8.713, 5.701], [5.13, 0.998, 11.902], [10.467, 9.635, 10.528], [1.94, 8.3, 11.674], [5.162, 4.448, 13.082], [5.989, 5.658, 15.265], [9.964, 9.993, 13.025], [9.252, 5.818, 6.15], [8.962, 2.128, 6.636], [5.743, 7.871, 10.732], [8.861, 4.666, 12.363], [9.746, 4.379, 5.507], [3.961, 7.389, 8.864], [6.796, 8.162, 7.412], [7.65, 5.815, 6.556], [4.055, 0.388, 7.991], [0.745, 3.134, 7.413], [2.34, 9.666, 9.528], [5.143, 6.781, 23.687], [9.351, 2.77, 16.122], [5.107, 0.487, 19.6], [8.694, 5.808, 20.018], [5.142, 2.897, 25.16], [6.838, 8.52, 21.099], [3.392, 4.193, 24.79], [1.567, 0.462, 19.698], [1.643, 2.897, 25.162], [6.894, 9.444, 24.788], [10.393, 0.414, 23.402], [6.892, 2.943, 23.206], [9.742, 6.16, 15.204], [5.145, 8.149, 25.158], [5.142, 10.589, 25.212], [1.697, 9.528, 21.167], [3.39, 2.942, 23.205], [1.542, 5.905, 19.868], [3.392, 9.443, 24.788], [6.75, 1.933, 19.467], [6.89, 4.193, 24.79], [10.425, 3.163, 21.03], [7.14, 4.543, 19.473], [1.87, 4.289, 21.001], [3.392, 0.415, 23.398], [10.251, 9.861, 19.577], [8.64, 6.779, 23.688], [10.396, 8.194, 23.201], [8.564, 9.583, 21.366], [8.601, 1.819, 21.422], [10.393, 9.441, 24.789], [1.612, 1.784, 21.551], [3.394, 5.666, 23.401], [5.3, 5.293, 17.769], [9.391, 8.553, 16.208], [1.642, 6.779, 23.686], [1.894, 2.568, 16.921], [1.506, 10.506, 17.743], [3.436, 6.825, 19.606], [8.643, 8.148, 25.159], [8.642, 10.59, 25.217], [6.895, 3.173, 21.048], [2.472, 4.854, 18.2], [3.331, 1.741, 19.557], [10.393, 2.941, 23.208], [8.569, 0.499, 19.769], [10.339, 8.53, 21.118], [3.402, 2.942, 21.141], [3.492, 9.597, 19.3], [5.144, 1.53, 23.687], [3.394, 8.192, 23.203], [1.642, 5.339, 25.213], [5.142, 5.339, 25.214], [5.351, 5.867, 19.688], [1.642, 1.529, 23.689], [8.644, 2.898, 25.162], [1.486, 4.212, 14.778], [6.842, 9.862, 19.5], [8.639, 5.339, 25.216], [6.891, 5.665, 23.4], [1.655, 7.021, 21.554], [6.896, 8.194, 23.202], [1.642, 8.147, 25.157], [6.895, 0.417, 23.4], [1.643, 10.588, 25.215], [3.438, 8.368, 21.038], [10.391, 4.193, 24.792], [2.292, 8.673, 14.175], [5.167, 7.048, 21.52], [8.671, 7.07, 21.589], [8.644, 1.53, 23.691], [10.39, 5.665, 23.402], [3.222, 9.243, 16.941], [4.969, 4.257, 20.829], [6.762, 7.87, 13.249], [5.065, 9.608, 21.24], [2.265, 0.708, 15.109], [2.013, 0.217, 13.11], [10.357, 4.649, 19.58], [3.657, 4.552, 15.932], [10.277, 0.83, 16.458], [8.473, 0.871, 17.766], [6.958, 7.093, 19.645], [10.742, 4.727, 16.964], [5.165, 1.775, 21.508], [7.602, 3.013, 17.332], [1.845, 4.251, 16.681], [10.466, 1.87, 19.509], [8.95, 7.721, 13.56], [9.912, 6.976, 16.707], [6.229, 3.078, 15.155], [1.055, 7.187, 17.169], [4.801, 0.632, 17.358], [8.666, 4.319, 21.423], [4.179, 1.992, 15.647], [10.406, 7.143, 19.646]]}, "run_times": ["melt and quench of 2 cells with the learned potential PET-MAD, 64 runs (168 atoms): 2,134 to 11,784 s each on 4 vCPUs (AMD EPYC, Intel Xeon).", "r²SCAN relaxation, 128 runs (168 atoms): 155 to 1,141 s each on 16 vCPUs (AMD EPYC, Intel Xeon).", "HSE06 single point, 4 runs (168 atoms): 984 to 2,833 s each on 16 vCPUs (AMD EPYC, Intel Xeon)."]}